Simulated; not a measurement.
{"formula": "Ba4AsSe3", "space_group": "Pm-3m", "property": "magnetic moments under pressure", "method": {"name": "r²SCAN+rVV10, from cells of slightly less and more volume with the shape and atoms relaxed, at 0 K", "program": "dft", "known_error": "In our tests of r²SCAN on three strongly magnetic metals, the net moment's fall with pressure was within 12% of the measured one in two of them, but three times too small in YFe₂, and in 29 crystals whose d ln m/d ln V was 1 or more, another meta-GGA found no magnetic order in half, and typically differed by a factor of two in the rest."}, "notes": ["The remaining notes are on the crystal's structure and ground state.", "r²SCAN+rVV10 can give a metal moments that are too large, or that the real one lacks, and can choose the wrong order."], "values": {"log_moment_slope_with_log_volume": 0.03, "hydrostatic_bulk_modulus_GPa": 38.8}, "structure": {"cell": {"a": 6.622}, "sites": [["Ba", "1a", 0, 0, 0], ["Ba", "3c", 0, 0.5, 0.5], ["As", "1b", 0.5, 0.5, 0.5], ["Se", "3d", 0.5, 0, 0]], "relaxed_in": "r²SCAN+rVV10", "starting_structure": "a calculated one from the Alexandria database"}, "ground_state": {"method": "r²SCAN+rVV10", "program": "dft", "energy_above_hull_meV_per_atom": 100, "magnetic_order": "ferromagnetic"}, "notes_on_the_results": {"notes": ["With 2% less and more volume (steps of 0.02 in ln V), and the shape and atoms relaxed, in the same magnetic order, the pressure changes by +0.81 and −0.74 GPa, which is a bulk modulus of 38.8 GPa.", "The integral of the spin density's size, which is 0.13 μB per atom, changes by −0.08% when squeezed and by +0.05% when stretched, so d ln m/d ln V is 0.03. The net moment doesn't change."]}, "run_times": {"this_property": ["r²SCAN+rVV10 relaxation in a fixed cell, 3 runs (8 atoms, 500 k-points, spin-polarised, 1 step): 10 to 15 s each on 16 vCPUs (Intel Xeon), summing to 36 s."]}}